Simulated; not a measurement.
{"formula": "Cu2MgGeTe4", "space_group": "I-42m", "property": "point defect", "of": {"defect": "Ge on Mg's site"}, "method": {"name": "r²SCAN+rVV10 supercell at one k-point, searched from several starting structures in PBEsol, corrected for its size, and set against HSE06's band edges", "program": "VASP 6.6.1, with our DFT code for the band edges and the permittivity, and pydefect 0.10.1 for the correction", "known_error": "This sort of defect wasn't checked systematically, but donors' levels deeper than 0.1 eV were 0.4 eV from measured ones on average, and anion vacancies' 0.6 eV; formation energies were 0.5 eV off for Schottky and Frenkel pairs, nearly all in halides, and a like calculation of neutral oxygen vacancies was 0.8 eV off."}, "notes": ["Charges from +2 to 0 were calculated, in a supercell of 48 atoms whose images lie 11.4 Å apart. There, at one mean-value k-point, away from Γ, VASP relaxed eleven defect structures with PBEsol, and then, with r²SCAN+rVV10, the best at each charge that the defect held. A relaxation stops, often at its first step in the second functional, once it is predicted to gain under 4 meV more in the first or 8 meV in the second, and that gain is counted. One that runs out of steps may have up to 50 meV left. The size correction (after Kumagai and Oba) uses a static permittivity of 11.1 to 12.3 by axis, from our DFT code's perturbation theory with r²SCAN. That functional gives this crystal a direct gap of only 0.43 eV, so the permittivity is a rough one, from a coarse k-mesh that avoids the points of high symmetry.", "The remaining notes are on the crystal's structure and ground state.", "The ground state's two gaps alone don't show whether spin–orbit coupling has inverted the bands.", "r²SCAN+rVV10 puts Cu's and Ag's filled d levels too high, so such a compound's gap is typically 0.6 to 1.1 eV too narrow, and can close.", "With spin–orbit coupling a gap in r²SCAN+rVV10 is usually too narrow, unless the bands are inverted, so it needn't be nearer the real one than the gap without."], "caution": "Some of these results are doubtful; see the notes after them.", "structure": {"cell": {"a": 6.142, "c": 11.887}, "sites": [["Cu", "4d", 0, 0.5, 0.25], ["Mg", "2a", 0, 0, 0], ["Ge", "2b", 0, 0, 0.5], ["Te", "8i", 0.2379, 0.2379, 0.3636]], "relaxed_in": "r²SCAN+rVV10", "starting_structure": "a calculated one from the Alexandria database"}, "values": {"host_band_gap_eV": 0.88, "stable_charges": [2, 1, 0], "further_charges_may_be_stable": true, "transition_levels": [{"charges": "+2/+1", "above_valence_band_eV": 0.12, "below_conduction_band_eV": 0.76}, {"charges": "+1/0", "above_valence_band_eV": 0.38, "below_conduction_band_eV": 0.5}], "formation_energy_with_fermi_level_at_valence_band_top_eV": {"+2": 0.2, "+1": 0.32, "0": 0.71}, "formation_energy_with_fermi_level_in_mid_gap_eV": 0.71, "growth_for_these_energies": {"favours_the_defect": "most", "chemical_potentials_from_elements_at_0_K_eV": {"Ge": -0.05, "Mg": -1.97}, "in_equilibrium_with": ["the phases into which the crystal would decompose, in its place", "solid GeTe from Alexandria", "solid MgTe from the Materials Project"]}, "unpaired_electrons": {"+2": 0, "+1": 1, "0": 0}, "capture_of_a_carrier": {"charge_before": 1, "captures": "electron", "zero_phonon_line_eV": 0.5, "relaxation_energy_eV": 0.17, "mean_phonon_energy_meV": 15, "huang_rhys_factor": 11.6, "classical_barrier_to_nonradiative_capture_eV": 0.16, "emission_peak_if_radiative_eV": 0.33, "emission_width_at_300_K_eV": 0.22}}, "ground_state": {"method": "r²SCAN+rVV10", "program": "our DFT code", "energy_above_hull_meV_per_atom": 31, "magnetic_order": "none"}, "notes_on_the_results": {"notes": ["Aligned by the mean electrostatic potential, HSE06's valence-band top lies 0.41 eV below r²SCAN+rVV10's, and its conduction-band bottom 0.10 eV above r²SCAN+rVV10's, whose gap is 0.36 eV with the supercell's settings. These values leave out spin–orbit coupling, which narrows the ground state's gap by 0.15 eV. Unless it is said below, a deep level stays put while those edges move, so its depth changes by that edge's shift.", "At a charge of +2, it has 4 Te at 2.71 Å, where Mg had 4 Te at 2.79 Å. At a charge of +1, with one unpaired electron and 63% of the atoms' spin on four Te and one Ge, it has 4 Te at 2.79 Å, where Mg had 4 Te at 2.79 Å. At a charge of 0, it has 4 Te at 2.83 to 2.86 Å, where Mg had 4 Te at 2.79 Å.", "These energies put the crystal 31 meV per atom above its competing phases of other formulas, so it is taken as level with them, which narrows the chemical potentials' range or fixes them.", "At a charge of +1 the defect can capture an electron from the conduction-band bottom, which frees 0.50 eV. The atoms then move, by 4.9 amu^½ Å in mass-weighted distance, and give 0.17 eV to phonons, so the emission peaks at 0.33 eV. By the forces that set off that motion, the phonons' mean energy is 15 meV, and so the Huang–Rhys factor is 12. That makes the band 0.12 eV wide at half its height in the cold, and 0.22 eV at 300 K. The two states' parabolas cross 0.16 eV up, which is the classical barrier to capture without light. Any error in HSE06's gap passes into these energies. Stiff modes rule the phonons' mean energy, so the Huang–Rhys factor is a lower bound. In our tests in GaN, this method's emission peaks were 0.15 to 0.9 eV too low.", "No run was made at a negative charge, since the search stops where PBEsol shows no level of the defect's own for more electrons, so such a state isn't ruled out. That near the valence-band top, and at so high a charge, (+2/+1) may not lie in the gap at all, given the error of the correction for the cell's size. Not every starting structure settled in the search for a distortion that traps an electron at a charge of +2, so a lower state at a charge of +1 may have been missed.", "The level (+2/+1) lies inside r²SCAN's own valence band, and would leave the gap if it moved with that edge to HSE06's. The level (+1/0) lies inside r²SCAN's own valence band, and would leave the gap if it moved with that edge to HSE06's. Only the nearest neighbours are listed, so longer bonds may be left out."]}, "run_times": {"this_property": ["Our DFT code, r²SCAN single point, 2 runs (8 atoms): 12 s (75 k-points) and 17 s (200 k-points) on 4 vCPUs (Intel Xeon 6975P-C).", "Our DFT code, r²SCAN single point with band energies, 3 runs (8 atoms): from 18 s (75 k-points, bands at 4 k-points) to 72 s (5×5×5 k-mesh, bands at 70 k-points) on 4 vCPUs, summing to 1.9 min.", "Our DFT code, HSE06 single point with band energies (8 atoms, 75 k-points, bands at 2 k-points): 58 s on 16 vCPUs (AMD EPYC).", "Our DFT code, HSE06 single point (8 atoms, 75 k-points): 30 s on 16 vCPUs (AMD EPYC).", "Our DFT code, r²SCAN DFPT permittivity and Born charges with their ground state (8 atoms, 32 k-points): 7.1 min on 4 vCPUs (Intel Xeon 6975P-C).", "Our DFT code, r²SCAN DFPT Γ-point phonons with their ground state (8 atoms, 32 k-points): 16 min on 4 vCPUs (AMD EPYC 9R45).", "pydefect, finite-size charge corrections, 9 runs: 2 to 3 s each on 4 vCPUs (AMD EPYC), summing to 19 s.", "Its runs, timed or not, include those on the perfect crystal, and any on an element, but not those behind its hull of competing phases."]}}